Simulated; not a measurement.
{"formula": "NaLiMgSn", "space_group": "F-43m", "property": "band gap", "method": {"name": "HSE06, without phonons or spin–orbit coupling, but for the values that name the coupling", "program": "dft", "known_error": "In our tests on 27 semiconductors to which it gave under 1 eV, HSE06 missed the measured gap by 0.2 eV on average."}, "notes": ["The change that spin–orbit coupling makes to the gap is from HSE06 made self-consistent with it.", "In our tests on 16 gaps under 4 eV, HSE06 with the coupling was 0.2 eV narrower than measured on average, and it can be 1 eV narrower in an ionic crystal."], "caution": "Some of these results are doubtful; see the notes after them.", "values": {"band_gap_eV": 0.06, "gap_type": "indirect", "valence_top_at": "Γ", "conduction_bottom_at": "X", "least_direct_gap_eV": 1.33, "least_direct_gap_at": "Γ", "band_gap_with_spin_orbit_eV": 0.0}, "structure": {"cell": {"a": 7.006}, "sites": [["Na", "4a", 0, 0, 0], ["Li", "4c", 0.25, 0.25, 0.25], ["Mg", "4d", 0.75, 0.75, 0.75], ["Sn", "4b", 0.5, 0.5, 0.5]], "relaxed_in": "r²SCAN", "starting_structure": "a calculated one from the Alexandria database"}, "ground_state": {"method": "r²SCAN", "program": "dft", "energy_above_hull_meV_per_atom": 11, "band_gap_eV": 0.08, "band_gap_with_spin_orbit_eV": 0.0, "magnetic_order": "none"}, "notes_on_the_results": {"notes": ["With the coupling, any gap is under 0.05 eV."]}, "run_times": {"this_property": ["HSE06 single point with band energies (4 atoms, 6×6×6 k-mesh, bands at 1 k-point): 11 s on 16 vCPUs (AMD EPYC).", "HSE06 single point (4 atoms, 4×4×4 k-mesh): 5 s on 16 vCPUs (AMD EPYC).", "HSE06+SOC single point, 2 runs (4 atoms): 19 s (4×4×4 k-mesh) and 35 s (6×6×6 k-mesh) on 16 vCPUs (AMD EPYC).", "Together these used 19 vCPU-minutes."]}}